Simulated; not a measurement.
{"formula": "C18H13F3INO2", "space_group": "P-1", "property": "relaxed structure and formation energy", "method": {"name": "r²SCAN+rVV10", "program": "dft", "known_error": "On molecular and organic crystals with hydrogen in our tests, none with a Hubbard U, it put 14 formation energies 0.1 eV per atom below their measured enthalpies, and made volumes 5% too small, on average. Its competing phases and elements may have used any of our builds. Put on one zero, their energies agreed within 0.13 meV per atom in nine of ten, but about one magnetic run in fifty ended in another state."}, "notes": ["The values with spin–orbit coupling rest on a further run, with no atom moved. All the others leave it out.", "The hull is built from a list of measured and predicted phases of these elements, in the same method. Most of those were relaxed by a learned potential and then loosely by DFT, which in a few left the potential's cell as it was.", "The formation energy leaves out zero-point energy, which matters with so much hydrogen.", "The cohesive energy is relative to free atoms, and not to free molecules.", "An organic compound can lie far above the hull and still keep, since its bonds change only over high barriers.", "The groups are judged by their atoms' distances, and leave out bonds to metals.", "A label such as C1 counts that element's sites, in the structure's order.", "The formation energy is relative to graphite, H₂ molecules, O₂ molecules, N₂ molecules, solid I₂ and F₂ molecules.", "Our list of phases has no other structure of this formula, so none was compared.", "In a crystal of molecules, the gap in r²SCAN+rVV10 was typically 35 to 45% narrower than by G₀W₀ in our tests."], "structure": {"cell": {"a": 8.631, "b": 9.253, "c": 10.961, "alpha": 105.46, "beta": 99.26, "gamma": 106}, "sites": [["C", "2i", 0.0057, 0.2303, 0.1428], ["C", "2i", 0.0635, 0.3603, 0.1003], ["C", "2i", 0.0792, 0.2366, 0.2681], ["C", "2i", 0.1368, 0.3191, 0.7495], ["C", "2i", 0.1389, 0.2032, 0.6429], ["C", "2i", 0.1711, 0.0359, 0.9087], ["C", "2i", 0.1953, 0.4927, 0.1807], ["C", "2i", 0.2103, 0.3721, 0.3486], ["C", "2i", 0.2712, 0.5004, 0.3063], ["C", "2i", 0.2803, 0.4545, 0.8156], ["C", "2i", 0.2845, 0.2184, 0.5964], ["C", "2i", 0.3772, 0.0142, 0.2985], ["C", "2i", 0.3951, 0.7098, 0.9776], ["C", "2i", 0.4071, 0.1311, 0.4336], ["C", "2i", 0.4263, 0.4699, 0.7763], ["C", "2i", 0.4247, 0.6338, 0.3841], ["C", "2i", 0.4307, 0.3522, 0.6656], ["C", "2i", 0.439, 0.7437, 0.503], ["H", "2i", -0.0045, 0.6453, 0.9967], ["H", "2i", 0.0242, 0.3131, 0.7823], ["H", "2i", 0.0271, 0.1018, 0.5903], ["H", "2i", 0.04, 0.1366, 0.3029], ["H", "2i", 0.0652, 0.0735, 0.8808], ["H", "2i", 0.2319, 0.0163, 0.8285], ["H", "2i", 0.2422, 0.5909, 0.1455], ["H", "2i", 0.2585, 0.127, 0.996], ["H", "2i", 0.2679, 0.3766, 0.4454], ["H", "2i", 0.348, 0.7861, 0.0445], ["H", "2i", 0.4324, 0.7657, 0.906], ["H", "2i", 0.4643, 0.4263, 0.1744], ["H", "2i", 0.5008, 0.6897, 0.0319], ["O", "2i", 0.1196, 0.8964, 0.9447], ["O", "2i", 0.2601, 0.5641, 0.9149], ["N", "2i", 0.2768, 0.1106, 0.4829], ["I", "2i", 0.2295, 0.7217, 0.5822], ["F", "2i", 0.2242, 0.9058, 0.2578], ["F", "2i", 0.3924, 0.0893, 0.2085], ["F", "2i", 0.485, 0.9327, 0.2921]], "relaxed_in": "r²SCAN+rVV10", "before_relaxation": {"source": "a measured one from the Crystallography Open Database", "space_group": "P-1", "cell": {"a": 8.995, "b": 10.147, "c": 11.016, "alpha": 107.1, "beta": 95.73, "gamma": 110.04}, "sites": [["C", "2i", 0.007, 0.2355, 0.1575], ["C", "2i", 0.0516, 0.3613, 0.1226], ["C", "2i", 0.0943, 0.2387, 0.2698], ["C", "2i", 0.1392, 0.3156, 0.7515], ["C", "2i", 0.1407, 0.2067, 0.6437], ["C", "2i", 0.1678, 0.0228, 0.9008], ["C", "2i", 0.1843, 0.4911, 0.1991], ["C", "2i", 0.2268, 0.3693, 0.3457], ["C", "2i", 0.2746, 0.4957, 0.3115], ["C", "2i", 0.282, 0.4472, 0.8173], ["C", "2i", 0.2849, 0.2234, 0.596], ["C", "2i", 0.3875, 0.0162, 0.3059], ["C", "2i", 0.3933, 0.6921, 0.9799], ["C", "2i", 0.4108, 0.1369, 0.4359], ["C", "2i", 0.4241, 0.4654, 0.7758], ["C", "2i", 0.4274, 0.6307, 0.3866], ["C", "2i", 0.429, 0.3542, 0.6642], ["C", "2i", 0.437, 0.7378, 0.5017], ["H", "2i", 0.0075, 0.6406, 0.9526], ["H", "2i", 0.0444, 0.3035, 0.782], ["H", "2i", 0.0468, 0.1212, 0.6013], ["H", "2i", 0.065, 0.1547, 0.2943], ["H", "2i", 0.0759, 0.0503, 0.896], ["H", "2i", 0.2014, 0.0096, 0.8196], ["H", "2i", 0.2129, 0.5753, 0.1748], ["H", "2i", 0.2554, 0.1004, 0.9697], ["H", "2i", 0.2847, 0.3715, 0.4216], ["H", "2i", 0.3605, 0.7572, 0.0439], ["H", "2i", 0.4232, 0.735, 0.9146], ["H", "2i", 0.4827, 0.4493, 0.1792], ["H", "2i", 0.4845, 0.6801, 0.0211], ["O", "2i", 0.1244, 0.8872, 0.926], ["O", "2i", 0.2616, 0.5491, 0.9202], ["N", "2i", 0.2793, 0.1171, 0.4829], ["I", "2i", 0.2264, 0.7131, 0.5788], ["F", "2i", 0.2369, 0.9115, 0.2647], ["F", "2i", 0.4142, 0.0734, 0.2106], ["F", "2i", 0.4882, 0.9452, 0.3089]]}}, "values": {"formation_energy_eV_per_atom": -0.249, "energy_above_hull_meV_per_atom": 296, "cohesive_energy_eV_per_atom": 5.08, "band_gap_eV": 2.73, "gap_is_direct": true, "least_direct_gap_eV": 2.73, "density_g_per_cm3": 1.94, "volume_Å3_per_atom": 10.32, "magnetic_order": "none", "formation_energy_with_spin_orbit_eV_per_atom": -0.249, "band_gap_with_spin_orbit_eV": 2.72, "least_direct_gap_with_spin_orbit_eV": 2.72, "covalent_groups_of_non_metals_per_formula_unit": {"C18H13F3INO2": 1}, "dimensions_of_bonding": 0, "is_polar": false, "nearest_neighbours_Å": {"C–H": 1.08, "C–N": 1.31, "C–F": 1.34, "C–O": 1.35, "C–C": 1.37, "C–I": 2.11}, "neighbours": {"C1 and C10": "1 O at 1.35 Å and 2 C at 1.38 to 1.41 Å", "C2, C3, C4, C5, C7, C8 and C15": "1 H at 1.08 Å and 2 C at 1.37 to 1.42 Å (C–C–C 119 to 121°)", "C6 and C13": "3 H at 1.09 Å and 1 O at 1.42 to 1.43 Å", "C9, C16 and C17": "3 C at 1.39 to 1.48 Å", "C11 and C14": "1 N at 1.31 to 1.35 Å and 2 C at 1.42 to 1.52 Å", "C12": "3 F (1 at 1.34 and 2 at 1.35 Å) and 1 C at 1.52 Å", "C18": "2 C at 1.39 and 1.42 Å (119° apart) and 1 I at 2.11 Å", "H1, H2, H3, H4, H5, H6, H7, H8, H9, H10, H11, H12 and H13": "1 C at 1.08 to 1.09 Å", "O1 and O2": "2 C at 1.35 to 1.43 Å (117 to 118° apart)", "N": "2 C at 1.31 and 1.35 Å (119° apart)", "I": "1 C at 2.11 Å", "F1, F2 and F3": "1 C at 1.34 to 1.35 Å"}, "lowest_mixture_of_other_formulas": [{"formula": "C", "share_of_atoms": 0.459}, {"formula": "(H3O)F", "space_group": "Pnma", "share_of_atoms": 0.263, "formation_energy_eV_per_atom": -1.363, "structure_is_from": "the Materials Project"}, {"formula": "NH4I", "space_group": "P4/nmm", "share_of_atoms": 0.099, "formation_energy_eV_per_atom": -0.499, "structure_is_from": "the Materials Project"}, {"formula": "NH4(HF)3F", "space_group": "R3c", "share_of_atoms": 0.079, "formation_energy_eV_per_atom": -1.365, "structure_is_from": "the Materials Project"}, {"formula": "CH4", "space_group": "I-43m", "share_of_atoms": 0.074, "formation_energy_eV_per_atom": -0.258, "structure_is_from": "the Materials Project"}, {"formula": "NH4I3", "space_group": "Pnma", "share_of_atoms": 0.026, "formation_energy_eV_per_atom": -0.387, "structure_is_from": "the Materials Project"}], "energy_above_that_mixture_meV_per_atom": 296}, "measured": ["Measured at 294 K: a = 8.995 Å, b = 10.147 Å, c = 11.016 Å, α = 107.10°, β = 95.73° and γ = 110.04° (Likhar et al., Organic & Biomolecular Chemistry, 2009; COD 7150555). The relaxed volume is 10.8% smaller. In the measured cell, the relaxed fractional coordinates put every atom but H within 0.30 Å of its measured place, and every H within 0.50 Å. A measured place of H is often rough, above all where it was found with X-rays, which hardly see H and put it too near the atom that it is bonded to."], "notes_on_the_results": {"notes": ["DFT reaches this structure both by itself and after a learned potential has taken the relaxation's first steps. No distortion of lower symmetry was looked for, except any that an order of spins or orbitals brings, so the crystal may be unstable against one.", "Its volume ends 11% smaller and its cell's b ends 9% shorter than in the measured structure from which it began. The calculation leaves out thermal and zero-point expansion.", "The strongest bonds, judged by their lengths, form separate C₁₈H₁₃O₂NIF₃ groups, and the shortest contact between those is H–H at 2.22 Å. Between atoms other than H it is C–F at 3.01 Å.", "No moments survive from a start with parallel spins.", "The band gap is direct, at the zone-boundary point k = (0, 0, 0.5). The conduction bands are as low at a point near k = (0.13, 0.12, −0.5), to within 0.01 eV. Here k is in the reciprocal axes of the conventional cell."]}, "run_times": {"relaxation_and_ground_state": ["The learned potential PET-MAD, first guess at the structure, which DFT may not use (76 atoms): 48 s on 4 vCPUs (Intel Xeon).", "r²SCAN+rVV10 single point, 3 runs (76 atoms, 12 k-points): from 8 s to 28 s (spin-polarised) on 16 vCPUs, summing to 48 s.", "r²SCAN+rVV10 relaxation, 5 runs (76 atoms): from 11 s (12 k-points, 2 steps) to 30 s (12 k-points, 13 steps) on 16 vCPUs, summing to 97 s.", "r²SCAN+rVV10 single point with band energies, 2 runs (76 atoms, 12 k-points): 22 s (bands at 69 k-points) and 30 s (bands at 32 k-points) on 16 vCPUs.", "r²SCAN+rVV10+SOC single point with band energies (76 atoms, 12 k-points, bands at 13 k-points): 29 s on 16 vCPUs (AMD EPYC).", "Together these used 63 vCPU-minutes."]}}